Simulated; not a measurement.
{"formula": "Ba5Cr3O13", "space_group": "P2_1", "property": "effective masses", "method": {"name": "r²SCAN+U without spin–orbit coupling or phonons, as the bare bands' conductivity masses, averaged over each edge's carriers at 300 K", "program": "The DFT code and BoltzTraP2 26.3.1"}, "notes": ["A carrier's mass is the harmonic mean over directions.", "The distance to the next band is the least at one k-point, among the states within 0.1 eV of the edge.", "A density-of-states mass is that of one band with both spins which would hold as many carriers.", "The moments are held in their order, which a real crystal may have lost at 300 K. Another order, even of nearly the same energy, can halve or double a heavy mass.", "Values are capped at 50 mₑ. A heavier mass is only rough, and the interpolation's noise can make it far too light.", "These masses can depend strongly on the U, and with the same U two codes differed by a quarter in one of our tests. Real carriers in such a crystal may hop as small polarons, which are left out.", "Coordinates of k are in the reciprocal axes of the conventional cell.", "The remaining notes are on the crystal's structure and ground state.", "r²SCAN+U can choose the wrong magnetic order, or give one to a crystal that really has none."], "caution": "Some of these results are doubtful; see the notes after them.", "structure": {"cell": {"a": 10.383, "b": 7.91, "c": 10.373, "beta": 119.63}, "sites": [["Ba", "2a", 0.012, 0.0001, 0.2397], ["Ba", "2a", 0.2246, 0, 0.9778], ["Ba", "2a", 0.2308, 0.5027, 0.2138], ["Ba", "2a", 0.3265, 0.2509, 0.6705], ["Ba", "2a", 0.3273, 0.7537, 0.6729], ["Cr", "2a", 0.0395, 0.4993, 0.4076], ["Cr", "2a", 0.375, 0.4991, 0.9666], ["Cr", "2a", 0.4087, 0.0017, 0.3727], ["O", "2a", 0.0054, 0.9755, 0.003], ["O", "2a", 0.0926, 0.6727, 0.3497], ["O", "2a", 0.1037, 0.3252, 0.3631], ["O", "2a", 0.1297, 0.5011, 0.5959], ["O", "2a", 0.1492, 0.0006, 0.6703], ["O", "2a", 0.2637, 0.6724, 0.9139], ["O", "2a", 0.2662, 0.325, 0.9065], ["O", "2a", 0.3362, 0.9996, 0.483], ["O", "2a", 0.3519, 0.1689, 0.2649], ["O", "2a", 0.359, 0.8321, 0.2682], ["O", "2a", 0.4093, 0.5059, 0.5309], ["O", "2a", 0.4669, 0.5004, 0.8689], ["O", "2a", 0.4851, 0.5016, 0.1545]], "relaxed_in": "r²SCAN+U (U = 1 eV on Cr)", "starting_structure": "a calculated one from the Alexandria database"}, "values": {"electron_mass_mₑ": "over 50", "electron_masses_by_direction_mₑ": {"along b": 43, "at 20° from the normal to the bc plane": "over 50", "at 20° from c": "over 50"}, "electron_density_of_states_mass_mₑ": 16, "effective_density_of_conduction_states_at_300_K_per_cm3": 1.6e+21, "conduction_bottom_at": "near k = (0.5, 0.34, −0.5)", "distance_to_the_next_conduction_band_of_its_spin_eV": 0.0, "distance_to_the_conduction_bottom_of_the_other_spin_eV": 0.09, "hole_mass_mₑ": 43, "hole_masses_by_direction_mₑ": {"along c": 22, "along b": "over 50", "normal to the bc plane": "over 50"}, "hole_density_of_states_mass_mₑ": 10, "effective_density_of_valence_states_at_300_K_per_cm3": 8.4e+20, "valence_top_at": "zone-boundary point k = (0, 0, 0.5)", "distance_to_the_next_valence_band_of_its_spin_eV": 0.0, "distance_to_the_valence_top_of_the_other_spin_eV": 0.75}, "ground_state": {"method": "r²SCAN+U", "program": "dft", "energy_above_hull_meV_per_atom": 5, "magnetic_order": "ferromagnetic", "kind_of_order_is_decided_in_this_method": false}, "notes_on_the_results": {"notes": ["Electrons, whose edge lies at a point near k = (0.5, 0.34, −0.5): 43.3 mₑ along b, 120 at 20° from the normal to the bc plane and 280 at 20° from c, with a harmonic mean of 86. Their density-of-states mass, that of one band with both spins which would hold as many carriers as all their valleys do, is 15.9 mₑ. At the edge's own wavevector, the next band of its spin lies 0.02 eV higher. Among the states within 0.1 eV of the edge, that vertical distance falls to zero. The other spin's edge lies about 0.09 eV higher.", "Holes, whose edge lies at the zone-boundary point k = (0, 0, 0.5): 22.0 mₑ along c, 72 along b and 100 normal to the bc plane, with a harmonic mean of 43.3. Their density-of-states mass, that of one band with both spins which would hold as many carriers as all their valleys do, is 10.4 mₑ. At the edge's own wavevector, the next band of its spin lies 0.02 eV lower. Among the states within 0.1 eV of the edge, that vertical distance falls to zero. The other spin's edge lies about 0.75 eV lower.", "HSE06 puts the valence top near k = (0, 0.22, 0.5), so the holes' masses may differ from these.", "The gap of these bands, 0.22 eV, is well under HSE06's, 1.68, but HSE06 can overstate the gaps of such compounds, so either may be the nearer.", "The real crystal may be a metal, without these band edges.", "A check of the slopes at some points suggests that the interpolation makes the electrons about 8% too heavy.", "The remaining notes are on the crystal's structure and ground state.", "The magnetic order is undecided, since the lowest states are too close to rank with confidence.", "In our tests on oxides of tetravalent or pentavalent Cr, so narrow a gap in r²SCAN with a U was typically a quarter of HSE06's. So it may be several times too narrow, though the only one that we could set against measurement was too wide."], "on_the_method": {"known_error": "We have no test on magnets or on bands as narrow as its electrons' and holes', whose masses depend strongly on the functional and the U, and whose real carriers often hop as small polarons."}}, "run_times": {"this_property": ["r²SCAN+U single point with band energies, 5 runs (42 atoms, 60 k-points, spin-polarised): from 65 s (bands at 1 k-point) to 16 min (bands at 320 k-points) on 16 vCPUs, summing to 33 min.", "BoltzTraP2, band interpolation and Boltzmann transport (42 atoms, 14 bands, 67 irreducible k-points): 4 s on 4 vCPUs (AMD EPYC).", "Together these used 8.8 vCPU-hours."]}}